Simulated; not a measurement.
{"formula": "MgZr2Ga", "space_group": "P4/mmm", "property": "plasma frequency and Fermi velocity", "method": {"name": "r²SCAN", "program": "The DFT code and BoltzTraP2 26.3.1", "known_error": "In our tests on 28 metals, its plasma frequencies missed the measured ones by 13% in the median and were mostly too high, most of all in the magnets Fe and FeSn, at 1.7 and 2.6 times the measured."}, "notes": ["BoltzTraP2 interpolated the bands from 1518 irreducible k-points. The sums over the Fermi surface are at 300 K, without spin–orbit coupling. The plasma frequency is Drude's, unscreened. All electrons are taken to have one mean free path λ, which isn't calculated. Correlations that make electrons heavier are left out."], "structure": {"cell": {"a": 4.362, "c": 4.197}, "sites": [["Mg", "1a", 0, 0, 0], ["Zr", "2e", 0, 0.5, 0.5], ["Ga", "1c", 0.5, 0.5, 0]], "relaxed_in": "r²SCAN", "starting_structure": "a calculated one from the Alexandria database"}, "values": {"plasma_frequency_eV": 4.19, "rms_fermi_velocity_1e5_m_per_s": 4.04, "resistivity_times_mean_free_path_1e-16_ohm_m2": 12.1, "lowest_plasma_frequency_eV": 2.93, "highest_plasma_frequency_eV": 4.69, "resistivity_times_mean_free_path_along_best_axis_1e-16_ohm_m2": 9.8, "resistivity_times_mean_free_path_along_worst_axis_1e-16_ohm_m2": 23.1}, "ground_state": {"method": "r²SCAN", "program": "dft", "energy_above_hull_meV_per_atom": 117, "magnetic_order": "none"}, "notes_on_the_results": {"notes": ["The plasma frequency is 4.69 eV in the ab plane and 2.93 along c, with a root mean square of 4.19. On their own k-mesh, these sums have 0.82 states per eV and atom at the Fermi level.", "The resistivity times λ is 9.80 × 10⁻¹⁶ Ω m² in the ab plane and 23.1 along c, with a harmonic mean of 12.1."]}, "run_times": {"this_property": ["r²SCAN single point with band energies, 6 runs (4 atoms, 588 k-points): from 6 s (bands at 100 k-points) to 24 s (bands at 245 k-points) on 4 vCPUs, summing to 82 s.", "r²SCAN single point with band energies (4 atoms, 588 k-points, bands at 1,518 k-points): 8 s on 16 vCPUs (AMD EPYC).", "BoltzTraP2, band interpolation and Boltzmann transport, 4 runs (4 atoms, 5 bands): from 4 s (100 irreducible k-points) to 19 s (1,518 irreducible k-points) on 4 vCPUs (AMD EPYC), summing to 35 s.", "Together these used 9.9 vCPU-minutes."]}}